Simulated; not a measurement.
{"formula": "CuAg2Zn4", "space_group": "C2/m", "property": "plasma frequency and Fermi velocity", "method": {"name": "r²SCAN", "program": "The DFT code and BoltzTraP2 26.3.1", "known_error": "In our tests on 28 metals, its plasma frequencies missed the measured ones by 13% in the median and were mostly too high, most of all in the magnets Fe and FeSn, at 1.7 and 2.6 times the measured."}, "notes": ["BoltzTraP2 interpolated the bands from 1564 irreducible k-points. The sums over the Fermi surface are at 300 K, without spin–orbit coupling. The plasma frequency is Drude's, unscreened. All electrons are taken to have one mean free path λ, which isn't calculated. Correlations that make electrons heavier are left out."], "structure": {"cell": {"a": 13.392, "b": 2.752, "c": 6.37, "beta": 116.17}, "sites": [["Cu", "2a", 0, 0, 0], ["Ag", "4i", 0.2232, 0, 0.1894], ["Zn", "4i", 0.0872, 0, 0.7185], ["Zn", "4i", 0.4002, 0, 0.6308]], "relaxed_in": "r²SCAN", "starting_structure": "a calculated one from the Alexandria database"}, "values": {"plasma_frequency_eV": 7.16, "rms_fermi_velocity_1e5_m_per_s": 10.4, "resistivity_times_mean_free_path_1e-16_ohm_m2": 10.8, "lowest_plasma_frequency_eV": 6.37, "highest_plasma_frequency_eV": 7.67, "resistivity_times_mean_free_path_along_best_axis_1e-16_ohm_m2": 9.48, "resistivity_times_mean_free_path_along_worst_axis_1e-16_ohm_m2": 13.9}, "ground_state": {"method": "r²SCAN", "program": "dft", "energy_above_hull_meV_per_atom": 98, "magnetic_order": "none"}, "notes_on_the_results": {"notes": ["The plasma frequency is 7.67 eV at 4° from c, 7.38 along b and 6.37 at 4° from the normal to the bc plane, with a root mean square of 7.16. On their own k-mesh, these sums have 0.27 states per eV and atom at the Fermi level.", "The resistivity times λ is 9.48 × 10⁻¹⁶ Ω m² along b, 9.93 at 5° from c and 13.9 at 5° from the normal to the bc plane, with a harmonic mean of 10.8."]}, "run_times": {"this_property": ["r²SCAN single point with band energies, 5 runs (7 atoms, 450 k-points): from 10 s to 17 s (both of those: bands at 320 k-points) on 16 vCPUs, summing to 67 s.", "BoltzTraP2, band interpolation and Boltzmann transport, 3 runs (7 atoms, 4 bands): from 8 s (557 irreducible k-points) to 13 s (1,564 irreducible k-points) on 4 vCPUs (AMD EPYC), summing to 30 s.", "Together these used 20 vCPU-minutes."]}}